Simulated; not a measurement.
{"formula": "Sr4AgZn3", "space_group": "Pmm2", "property": "surface energy and work function", "of": {"face": "(0 1 0)", "terminations": ["Sr2Zn2, with Sr2AgZn at 2.29 Å beneath it as cut", "Sr2AgZn, with Sr2Zn2 at 2.29 Å beneath it as cut"]}, "method": {"name": "r²SCAN on a slab", "program": "dft", "known_error": "In our r²SCAN tests, work functions were 0.2 eV too low on average and up to 0.7 (37 faces of 16 crystals), and five elements' mean surface energies within 21% of measurement; compounds' are untested."}, "notes": ["The surface stress is rough: in our test on one face of a metal, it went from 0.8 to 1.9 N/m with the mesh and the thickness.", "The cut breaks 10.9 Sr–Sr (4.07 to 4.13 Å), 10.9 Sr–Zn (3.41 to 3.42 Å), 3.6 Sr–Ag (3.41 Å), 1.8 Ag–Zn (2.69 Å) and 1.8 Zn–Zn (2.63 Å) bonds per nm², for the two new faces together.", "The slab's two sides differ, so its energy and stress are their means, and any pair of numbers is in the order of the terminations.", "The slab is bare and stoichiometric. A learned potential (PET-OMat) chose its cut and starting positions, from which r²SCAN relaxed it, with its middle held. A reconstruction may have been missed, and no other thickness was tried."], "values": {"mean_surface_energy_J_per_m2": 0.59, "work_function_eV": [2.68, 2.69], "mean_tensile_surface_stress_averaged_over_directions_N_per_m": 0.4, "outer_atoms_move_out_from_slab_middle_A": [{"Sr": 0.02, "Zn": {"least": -0.29, "greatest": -0.17}}, {"Sr": 0.02, "Ag": -0.18, "Zn": -0.28}]}, "structure": {"cell": {"a": 4.643, "b": 4.581, "c": 11.859}, "sites": [["Sr", "1a", 0, 0, 0], ["Sr", "1b", 0, 0.5, 0.2838], ["Sr", "1c", 0.5, 0, 0.4982], ["Sr", "1d", 0.5, 0.5, 0.7858], ["Ag", "1a", 0, 0, 0.7018], ["Zn", "1b", 0, 0.5, 0.5823], ["Zn", "1c", 0.5, 0, 0.1959], ["Zn", "1d", 0.5, 0.5, 0.0873]], "relaxed_in": "r²SCAN", "starting_structure": "a calculated one from the Alexandria database", "slab": {"atoms": 24, "thickness_A": 13.7, "surface_cell": {"a": 4.64, "b": 11.86, "gamma": 90.0}}}, "ground_state": {"method": "r²SCAN", "program": "dft", "energy_above_hull_meV_per_atom": 5, "magnetic_order": "none"}, "run_times": {"this_property": ["The learned potential PET-OMat, first guess at the structure, which DFT may not use (8 atoms): 10 s on 4 vCPUs (AMD EPYC).", "The learned potential PET-OMat, screening and relaxations of candidate slabs, 3 runs (at most 112 atoms): from 25 s (1 face) to 2.7 min (12 faces) on 16 vCPUs (AMD EPYC), summing to 3.6 min.", "r²SCAN relaxation in a fixed cell, 4 runs (cell with vacuum): from 12 s (8 atoms, 64 k-points, 3 steps) to 66 s (24 atoms, 32 k-points, 4 steps) on 16 vCPUs, summing to 2.5 min.", "r²SCAN single point, 2 runs (8 atoms, 144 k-points, cell with vacuum): 57 to 58 s each on 4 vCPUs (Intel Xeon).", "r²SCAN single point, 5 runs: from 11 s (8 atoms, 840 k-points) to 63 s (24 atoms, 60 k-points, cell with vacuum) on 16 vCPUs, summing to 3.1 min.", "Together these used 2.6 vCPU-hours.", "These runs were for 4 cuts of its faces together."]}}